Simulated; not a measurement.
{"formula": "Ca2SI2", "space_group": "R-3m", "property": "one free layer's structure and bands, and the energy to peel it off the crystal", "method": {"name": "r²SCAN+rVV10, with HSE06 for the gap that is marked so", "program": "dft", "known_error": "In our tests its exfoliation energies lay within the wide scatter of measurements for three crystals and 35% under the one measurement for a fourth, the gaps of 11 monolayers were on average a fifth narrower than tunnelling spectra give on a substrate (which itself narrows them), and the ionisation energies of three dichalcogenides were within 0.15 eV of the usual values on a substrate, so that with the narrow gaps their affinities came out 0.4 to 0.6 eV too large, while wide-gap BN's ionisation energy was 1.5 eV too small. Those tests were all without HSE06."}, "notes": ["The layer's other figures leave out spin–orbit coupling.", "The shortest contact between the crystal's layers is I–I.", "The layer was relaxed with about 14 Å of vacuum between its images, keeping its symmetry, and wasn't tested for distortions or unstable vibrations. Its cell is converged to about 0.3% by its stress, with any steps made between relaxations in fixed cells.", "The space group and the ground state are the bulk crystal's, as are the sizes of the errors in the later notes, though their warnings about the method hold for the layer too.", "The remaining notes are on the crystal's structure and ground state.", "The gap in r²SCAN+rVV10 is typically 20 to 30% too narrow, by our tests.", "With spin–orbit coupling a gap in r²SCAN+rVV10 is usually too narrow, so it needn't be nearer the real one than the gap without."], "caution": "Some of these results are doubtful; see the notes after them.", "structure": {"free_layer": {"layer_group_in_its_standard_setting": "p-3m1", "cell": {"a": 4.224, "b": 4.224, "gamma": 120.0}, "columns": ["element", "x", "y", "height_Å"], "atoms": [["Ca", 0.6667, 0.3333, -1.579], ["Ca", 0.3333, 0.6667, 1.579], ["S", 0.0, 0.0, 0.0], ["I", 0.3333, 0.6667, -3.463], ["I", 0.6667, 0.3333, 3.463]], "relaxed_in": "r²SCAN+rVV10"}, "bulk_crystal": {"cell": {"a": 4.224, "c": 31.203}, "sites": [["Ca", "6c", 0, 0, 0.3839], ["S", "3a", 0, 0, 0], ["I", "6c", 0, 0, 0.2224]], "relaxed_in": "r²SCAN+rVV10", "starting_structure": "a calculated one from the Alexandria database"}}, "values": {"exfoliation_energy_meV_per_Å2": 12.5, "exfoliation_energy_meV_per_atom": 39, "layer_band_gap_eV": 3.13, "layer_gap_is_direct": false, "layer_least_direct_gap_eV": 3.82, "layer_valence_top_at": "Γ", "layer_conduction_bottom_at": "M", "layer_band_gap_hse06_eV": 3.76, "layer_band_gap_with_spin_orbit_eV": 2.82, "layer_ionisation_energy_eV": 6.79, "layer_electron_affinity_eV": 3.65, "layer_magnetic_order": "none", "layer_thickness_between_outermost_nuclei_Å": 6.93, "layer_strain_when_freed_percent": 0.0, "layer_spacing_in_the_crystal_Å": 10.4, "shortest_contact_between_layers_Å": 4.25}, "ground_state": {"method": "r²SCAN+rVV10", "program": "dft", "energy_above_hull_meV_per_atom": 37, "magnetic_order": "none"}, "notes_on_the_results": {"notes": ["Where the edges lie is less sure than the gap, since other valleys may come close.", "In HSE06, by the DFT code, at the same positions and without spin–orbit coupling, the layer's gap is 3.76 eV, indirect by 0.73 eV. The crystal's gap in HSE06 is 3.70 eV.", "In the DFT code's r²SCAN+rVV10, the layer's gap is 2.82 eV with spin–orbit coupling and 3.13 eV without."]}, "run_times": {"this_property": ["r²SCAN+rVV10 single point, 6 runs (5 atoms): from 5 s (25 k-points, cell with vacuum) to 11 s (36 k-points, cell with vacuum) on 4 vCPUs (Intel Xeon), summing to 50 s.", "r²SCAN+rVV10 relaxation in a fixed cell, 2 runs (5 atoms, 36 k-points, cell with vacuum): 8 s (2 steps) and 14 s (4 steps) on 4 vCPUs (Intel Xeon).", "r²SCAN+rVV10 single point with band energies, 4 runs (5 atoms, 36 k-points, cell with vacuum): from 10 s (bands at 32 k-points) to 17 s (bands at 22 k-points) on 4 vCPUs (Intel Xeon), summing to 55 s.", "HSE06 single point with band energies, 2 runs (5 atoms): 13 s (49 k-points, bands at 1 k-point) and 17 s (25 k-points, bands at 2 k-points, cell with vacuum) on 16 vCPUs (Intel Xeon).", "r²SCAN+rVV10+SOC single point with band energies (5 atoms, 25 k-points, bands at 9 k-points, cell with vacuum): 22 s on 4 vCPUs (Intel Xeon).", "r²SCAN+rVV10+SOC single point with band energies (5 atoms, 25 k-points, with a search for the band edges over many further k-points, cell with vacuum): 9 s on 16 vCPUs (Intel Xeon).", "Together these used 20 vCPU-minutes."]}}